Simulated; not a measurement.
{"formula": "Cs2InTiCl6", "space_group": "Immm", "property": "Bader charges", "method": {"name": "r²SCAN+U+rVV10 (U = 1.4 eV on Ti), with Bader's analysis of the density", "program": "our DFT code", "known_error": "In our tests on over 100 crystals, our DFT code's and VASP's mean charges of an element differed by 0.01 e in the median, and by about 0.3 e at most, in perchlorates, where our DFT code's match a calculation with all the electrons."}, "notes": ["A Bader charge is not an oxidation state: in a salt it's usually smaller, and in an alloy it also counts how the atoms share the space.", "Our own script averages the atoms' charges, and gives any maximum of the density on a bond between two like atoms of a non-metal or metalloid to those atoms.", "The remaining notes are on the crystal's structure and ground state.", "In our tests on five chlorides and bromides, the gap in r²SCAN with a U was up to 1.5 eV too narrow.", "r²SCAN+U+rVV10 can choose the wrong magnetic order, or give one to a crystal that really has none.", "A U can give moments to a compound with one d electron that really has none, as it does the metal SrVO₃, and VO₂, whose ions really pair.", "With a U, an order of the d orbitals can distort a crystal far more than it really does."], "values": {"mean_charges_e": {"Cs": 0.89, "In": 0.85, "Ti": 1.9, "Cl": -0.76}, "mean_basin_volumes_Å3": {"Cs": 40.2, "In": 25.9, "Ti": 9.5, "Cl": 32.7}}, "structure": {"cell": {"a": 7.579, "b": 7.636, "c": 10.8}, "sites": [["Cs", "4i", 0, 0, 0.2507], ["In", "2b", 0, 0.5, 0.5], ["Ti", "2d", 0.5, 0, 0.5], ["Cl", "4j", 0.5, 0, 0.273], ["Cl", "8n", 0.2245, 0.2733, 0]], "relaxed_in": "r²SCAN+U+rVV10 (U = 1.4 eV on Ti)", "starting_structure": "a calculated one from the Alexandria database"}, "ground_state": {"method": "r²SCAN+U+rVV10", "program": "our DFT code", "energy_above_hull_meV_per_atom": 35, "magnetic_order": "antiferromagnetic"}, "notes_on_the_results": {"notes": ["The remaining notes are on the crystal's structure and ground state.", "The crystal's structure is within 0.1 Å of space group Fm-3m.", "The crystal's relaxation began in space group Fm-3m with 10 atoms in the primitive cell, and didn't keep that symmetry.", "The spins lie 7.6 Å or more apart and hardly couple, so they would be paramagnetic at all but the lowest temperatures."]}, "run_times": {"this_property": ["Our DFT code, r²SCAN+U+rVV10 single point with Bader charges (20 atoms, 64 k-points, spin-polarised): 55 s on 16 vCPUs (Intel Xeon)."]}}